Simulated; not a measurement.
{"formula": "Hf2MnFe3", "space_group": "R-3m", "property": "magnetic moments under pressure", "method": {"name": "r²SCAN, from cells of slightly less and more volume with the shape and atoms relaxed, at 0 K", "program": "dft", "known_error": "In our tests of r²SCAN on three strongly magnetic metals, the net moment's fall with pressure was within 12% of the measured one in two of them, but three times too small in YFe₂, and in 29 crystals whose d ln m/d ln V was 1 or more, another meta-GGA found no magnetic order in half, and typically differed by a factor of two in the rest."}, "notes": ["The values leave out spin–orbit coupling.", "The remaining notes are on the crystal's structure and ground state.", "r²SCAN puts the magnetic metals Cr, Fe and Co too low in energy beside many of their compounds, so one that has been made can seem unstable, most of all where that element is among its competing phases.", "r²SCAN can give a metal moments that are too large, or that the real one lacks, and can choose the wrong order."], "structure": {"cell": {"a": 4.951, "c": 12.396}, "sites": [["Hf", "6c", 0, 0, 0.3755], ["Mn", "3a", 0, 0, 0], ["Fe", "9d", 0.5, 0, 0.5]], "relaxed_in": "r²SCAN", "starting_structure": "a calculated one from the Alexandria database"}, "values": {"log_moment_slope_with_log_volume": 1.29, "hydrostatic_bulk_modulus_GPa": 149}, "ground_state": {"method": "r²SCAN", "program": "dft", "energy_above_hull_meV_per_atom": 14, "magnetic_order": "ferrimagnetic"}, "notes_on_the_results": {"notes": ["With 2% less and more volume (steps of 0.02 in ln V), and the shape and atoms relaxed, in the same magnetic order, the pressure changes by +3.09 and −2.88 GPa, which is a bulk modulus of 149 GPa. Each 1% of volume changes a by 0.32% and c by 0.37%.", "The integral of the spin density's size, which is 2.10 μB per atom, changes by −2.66% when squeezed and by +2.49% when stretched, so d ln m/d ln V is 1.29. The net moment changes by −0.070 and +0.055 μB per formula unit."]}, "run_times": {"this_property": ["r²SCAN relaxation in a fixed cell, 5 runs (6 atoms, 1,024 k-points, spin-polarised): from 13 s (1 step) to 17 s (3 steps) on 16 vCPUs (AMD EPYC), summing to 75 s."]}}